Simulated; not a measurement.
{"formula": "AgSb2", "space_group": "P2_1/c", "property": "spin–orbit splittings at the band edges", "method": {"name": "r²SCAN with spin–orbit coupling", "program": "dft", "known_error": "In our tests on 11 semiconductors with no atom heavier than tellurium, r²SCAN's split-off energies were typically 5% under the measured ones (in Carrier and Wei, arXiv:cond-mat/0403409), while its gaps are usually too narrow, and its spin splittings have had only one test against measurement (Sakano et al., arXiv:1205.3005)."}, "notes": ["The bands, and so the gap, were made self-consistent with spin–orbit coupling, with no atom moved.", "The crystal has an inversion, which with time reversal keeps every level twofold, so no band's spins are split.", "Coordinates of k are in the reciprocal axes of the conventional cell.", "The remaining notes are on the crystal's structure and ground state.", "Without spin–orbit coupling, a narrow gap in r²SCAN+rVV10 of a compound of Sb, Te, Hg or Tl can be too wide as well as too narrow."], "caution": "The crystal's structure or ground state is in some doubt; see the notes after the results.", "values": {"r²SCAN_gap_without_the_coupling_eV": 0.55, "r²SCAN_gap_with_the_coupling_eV": 0.54, "valence_top_at": "Γ", "conduction_bottom_at": "near k = (0.37, 0.43, 0.27)", "valence_spin_splitting_meV": 0, "valence_spin_splitting_coefficient_α_eV_Å": 0, "conduction_spin_splitting_meV": 0, "conduction_spin_splitting_coefficient_α_eV_Å": 0}, "structure": {"cell": {"a": 6.897, "b": 5.956, "c": 9.234, "beta": 112.36}, "sites": [["Ag", "4e", 0.1472, -0.0005, 0.4298], ["Sb", "4e", 0.2203, 0.2164, 0.1953], ["Sb", "4e", 0.3973, 0.6355, 0.575]], "relaxed_in": "r²SCAN+rVV10", "starting_structure": "a guess, made by putting other elements into another crystal's structure, and relaxing or resizing it with learned potentials"}, "ground_state": {"method": "r²SCAN+rVV10", "program": "dft", "energy_above_hull_meV_per_atom": 90, "magnetic_order": "none"}, "notes_on_the_results": {"notes": ["Without the coupling, neither edge is a threefold level that lies clear of the other bands, so no split-off energy is given.", "The remaining notes are on the crystal's structure and ground state.", "Learned potentials relaxed some other structures of this formula and put them higher, and DFT didn't calculate them, so one may still be lower."]}, "run_times": {"this_property": ["r²SCAN single point, 2 runs (12 atoms): 15 s (30 k-points) and 35 s (120 k-points) on 4 vCPUs (Intel Xeon).", "r²SCAN single point with band energies, 3 runs (12 atoms, 72 k-points): from 11 s (bands at 101 k-points) to 12 s (bands at 136 k-points) on 16 vCPUs (AMD EPYC), summing to 34 s.", "r²SCAN single point with band energies (12 atoms, 72 k-points, bands at 17 k-points): 38 s on 4 vCPUs (Intel Xeon).", "r²SCAN+SOC single point with band energies (12 atoms, 48 k-points, with a search for the band edges over many further k-points): 30 s on 16 vCPUs (AMD EPYC).", "Together these used 23 vCPU-minutes."]}}